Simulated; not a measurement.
{"formula": "Ta2Nb3Ru2", "space_group": "C2/m", "property": "relaxed structure and formation energy", "method": {"name": "r²SCAN", "program": "dft", "known_error": "On alloys and other crystals with few anions or none in our tests, it missed measured formation enthalpies by 0.05 eV per atom and volumes by 1.5% on average. Its competing phases and elements may have used any of our builds. Put on one zero, their energies agreed within 0.13 meV per atom in nine of ten, but about one magnetic run in fifty ended in another state."}, "notes": ["A learned potential took the relaxation's first steps, and DFT finished it. No distortion of lower symmetry was looked for, except any that an order of spins or orbitals brings, so the crystal may be unstable against one.", "The values with spin–orbit coupling rest on a further run, with no atom moved. All the others leave it out.", "The hull is built from a list of measured and predicted phases of these elements, in the same method. Most of those were relaxed by a learned potential and then loosely by DFT, which in a few left the potential's cell as it was.", "In our tests the cohesive energies of 22 transition metals missed by 0.4 eV per atom on average, and a compound carries its elements' errors in proportion.", "The states at the Fermi level are averaged over about 0.1 eV.", "A label such as Nb1 counts that element's sites, in the structure's order.", "The formation energy is relative to bcc Ta, bcc Nb and hcp Ru.", "Our list of phases has no other structure of this formula, so none was compared."], "values": {"formation_energy_eV_per_atom": -0.283, "energy_above_hull_meV_per_atom": 25, "cohesive_energy_eV_per_atom": 7.11, "band_gap_eV": 0.0, "states_at_fermi_level_per_eV_per_atom": 0.51, "unenhanced_sommerfeld_coefficient_mJ_per_K2_per_mol_of_atoms": 1.2, "density_g_per_cm3": 12.02, "volume_Å3_per_atom": 16.63, "magnetic_order": "none", "formation_energy_with_spin_orbit_eV_per_atom": -0.288, "band_gap_with_spin_orbit_eV": 0.0, "states_at_fermi_level_with_spin_orbit_per_eV_per_atom": 0.51, "dimensions_of_bonding": 3, "is_polar": false, "nearest_neighbours_Å": {"Ta–Ru": 2.73, "Nb–Ru": 2.78, "Nb–Nb": 2.79}, "neighbours": {"Ta": "5 Ru (2 at 2.73, 2 at 2.74 and 1 at 3.29 Å), 4 Nb (2 at 2.81, 1 at 3.20 and 1 at 3.21 Å) and 5 Ta (2 at 2.86, 1 at 3.14 and 2 at 3.19 Å)", "Nb1": "8 Nb (4 at 2.79, 2 at 3.19 and 2 at 3.24 Å), 4 Ru at 2.82 Å and 2 Ta at 3.20 Å", "Nb2": "4 Ru (2 at 2.78, 1 at 3.25 and 1 at 3.27 Å), 7 Nb (4 at 2.79 to 2.80 and 3 at 3.19 to 3.24 Å) and 3 Ta (2 at 2.81 and 1 at 3.21 Å)", "Ru": "5 Ta (2 at 2.73, 2 at 2.74 and 1 at 3.29 Å), 6 Nb (4 at 2.78 to 2.82 and 2 at 3.25 to 3.27 Å) and 3 Ru (1 at 3.15 and 2 at 3.19 Å)"}, "lowest_mixture_of_other_formulas": [{"formula": "TaNbRu", "space_group": "P3m1", "share_of_atoms": 0.429, "formation_energy_eV_per_atom": -0.347, "structure_is_from": "OQMD"}, {"formula": "Nb3Ru", "space_group": "P4/mmm", "share_of_atoms": 0.286, "formation_energy_eV_per_atom": -0.247, "structure_is_from": "OQMD"}, {"formula": "Ta2NbRu", "space_group": "P4/mmm", "share_of_atoms": 0.286, "formation_energy_eV_per_atom": -0.313, "structure_is_from": "OQMD"}], "energy_above_that_mixture_meV_per_atom": 25}, "structure": {"cell": {"a": 10.247, "b": 3.189, "c": 7.211, "beta": 98.84}, "sites": [["Ta", "4i", 0.1375, 0, 0.4296], ["Nb", "2a", 0, 0, 0], ["Nb", "4i", 0.2846, 0, 0.8557], ["Ru", "4i", 0.4289, 0, 0.2905]], "relaxed_in": "r²SCAN", "before_relaxation": {"source": "a calculated one from the Alexandria database", "space_group": "C2/m", "cell": {"a": 10.29, "b": 3.209, "c": 7.255, "beta": 98.76}, "sites": [["Ta", "4i", 0.1378, 0, 0.4295], ["Nb", "2a", 0, 0, 0], ["Nb", "4i", 0.2848, 0, 0.8557], ["Ru", "4i", 0.4289, 0, 0.2906]]}}, "notes_on_the_results": {"notes": ["No lower state came from starting with parallel or opposed spins."]}, "run_times": {"relaxation_and_ground_state": ["The learned potential PET-MAD, first guess at the structure, which DFT may not use (7 atoms): 12 s on 4 vCPUs (Intel Xeon).", "r²SCAN single point, 7 runs (7 atoms): from 10 s (324 k-points, light settings) to 18 s (324 k-points, spin-polarised, light settings) on 4 vCPUs (AMD EPYC), summing to 1.7 min.", "r²SCAN single point, 5 runs: from 10 s (7 atoms, 800 k-points) to 22 s (14 atoms, 200 k-points, spin-polarised, light settings) on 16 vCPUs (AMD EPYC), summing to 81 s.", "r²SCAN relaxation, 2 runs (7 atoms): 11 s (400 k-points, 7 steps) and 16 s (800 k-points, 6 steps) on 16 vCPUs (AMD EPYC).", "r²SCAN single point with band energies (7 atoms, 432 k-points, bands at 482 k-points): 7 s on 16 vCPUs (AMD EPYC).", "r²SCAN single point with density of states (7 atoms, 162 k-points, 1,296-point k-mesh for the density of states): 9 s on 16 vCPUs (AMD EPYC).", "r²SCAN+SOC single point with density of states (7 atoms, 162 k-points, 1,296-point k-mesh for the density of states): 24 s on 16 vCPUs (AMD EPYC).", "Together these used 47 vCPU-minutes."]}}